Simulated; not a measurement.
{"material": "amorphous Si₃₉Se₅₀Te₁₁", "nominal_atomic_percent": {"Se": 50.0, "Si": 39.0, "Te": 11.0}, "how_its_cells_were_made": "A learned potential (a NEP) cooled 6 melts of about 100 atoms (starting temperature 1200 K) at 0.7 K/ps, under 0.3 GPa, and another, PET-MAD, annealed them. VASP, in r²SCAN+rVV10 without spin, then relaxed each glass's atoms and volume at 0 K. The melts were cooled under a load, which was chosen to bring six trial glasses near their measured densities. So fast a quench leaves more disorder than a real glass has, and the composition may really crystallise or unmix.", "cell": "Number 1 of 6. One cell's values scatter about the glass's.", "atoms_in_the_cell": {"Se": 50, "Si": 39, "Te": 11}, "structure": {"method": "A learned potential's quench, last relaxed in r²SCAN+rVV10 by our DFT code.", "cubic_cell_side_angstrom": 14.509, "positions_angstrom": {"Se": [[12.39, 1.45, 3.57], [4.01, 9.15, 13.6], [3.36, 9.6, 7.03], [9.13, 13.03, 2.78], [10.17, 14.42, 8.19], [13.5, 13.38, 1.22], [6.98, 4.27, 4.26], [2.54, 10.85, 10.51], [11.2, 10.21, 1.22], [0.69, 12.37, 8.23], [10.67, 4.79, 3.99], [12.77, 7.81, 3.1], [3.14, 0.13, 9.59], [5.67, 6.96, 5.68], [7.53, 4.29, 7.62], [11.35, 3.46, 7.51], [12.21, 12.59, 10.91], [6.59, 10.58, 5.9], [1.37, 1.17, 6.41], [12.17, 2.42, 14.49], [7.43, 1.72, 13.09], [6.93, 1.13, 9.83], [8.87, 3.55, 1.38], [3.36, 4.63, 3.52], [3.7, 13.06, 5.93], [11.2, 8.36, 12.63], [1.25, 14.17, 12.91], [7.43, 7.38, 12.71], [4.92, 13.23, 12.38], [13.64, 1.18, 9.3], [1.87, 1.54, 1.76], [10.54, 1.35, 11.36], [2.8, 12.76, 1.26], [2.1, 7.0, 1.48], [13.93, 4.26, 5.12], [9.83, 6.76, 1.0], [12.7, 13.71, 6.18], [3.82, 9.49, 3.48], [10.08, 4.71, 12.6], [11.07, 10.72, 4.93], [5.87, 6.82, 1.67], [5.29, 6.12, 10.22], [6.42, 1.11, 2.16], [4.31, 2.98, 12.04], [12.09, 7.08, 6.81], [5.79, 11.88, 9.09], [1.16, 7.45, 5.36], [8.88, 8.35, 3.89], [9.68, 12.83, 13.8], [13.2, 5.92, 14.4]], "Si": [[8.19, 1.5, 0.7], [9.4, 3.62, 8.74], [1.08, 14.2, 0.68], [5.36, 5.74, 3.76], [4.01, 12.62, 10.35], [6.22, 3.74, 12.98], [13.45, 8.08, 5.28], [3.03, 4.91, 1.2], [11.75, 11.13, 9.17], [2.96, 12.75, 13.49], [14.38, 5.3, 12.47], [10.96, 9.21, 3.25], [3.32, 0.38, 7.31], [5.99, 2.85, 8.61], [12.59, 3.73, 3.32], [9.17, 1.44, 9.5], [13.22, 10.37, 5.6], [4.97, 9.08, 5.39], [9.59, 6.84, 13.22], [2.48, 10.63, 12.78], [5.42, 4.58, 0.63], [13.5, 3.97, 1.09], [2.06, 7.97, 13.93], [1.23, 3.37, 0.56], [6.75, 3.36, 2.19], [8.11, 7.95, 1.78], [4.37, 4.01, 9.94], [7.04, 5.44, 11.5], [2.03, 9.51, 4.92], [11.7, 7.55, 10.55], [14.38, 14.4, 7.57], [4.85, 11.53, 7.07], [12.06, 0.69, 1.45], [11.9, 5.0, 5.9], [13.13, 11.8, 7.42], [9.86, 14.34, 1.03], [11.72, 0.03, 9.88], [9.34, 11.49, 1.1], [9.15, 5.1, 10.52]], "Te": [[2.07, 6.47, 11.98], [9.49, 10.61, 8.58], [5.06, 1.95, 6.45], [0.76, 2.94, 12.62], [12.99, 5.35, 10.36], [0.34, 9.81, 13.8], [9.5, 7.32, 9.32], [2.17, 4.08, 9.0], [0.57, 11.31, 4.13], [7.27, 10.07, 0.71], [13.37, 9.22, 9.72]]}}, "density": {"method": "The volume that VASP's r²SCAN+rVV10 gave after the learned potential's quench.", "known_error": "It was about 4% under the measured density in 32 chalcogenide glasses and films.", "g_per_cm3": 3.5}, "thermal_conductivity": {"method": "Calculated by the harmonic theory of Allen and Feldman, in r²SCAN+rVV10 without spin, by our plane-wave PAW DFT code. That relaxed the cell's atoms again at its volume, to 0.003 eV/Å, and found its force constants by perturbation theory, at 300 eV and Γ. They were interpolated to 4×4×4 wavevectors. The long-ranged forces of the Born charges are left out in this cell, where the filled and empty levels at that k-point, which may be a defect's, lie within 0.5 eV, and the levels there are smeared by 0.05 eV. A mode's diffusivity sums its couplings to the others by the heat flux, and we gave that sum's delta function a Gaussian's standard deviation of 0.51 meV, which is four spacings of the lower half of the modes. The modes have Bose–Einstein statistics, and the structure is frozen at every temperature. Anharmonicity, the long free paths of sound waves, any electrons' heat and a film's interfaces are left out.", "known_error": "It usually reads low, and it failed its check on changes. For about 35 chalcogenide glasses and films at room temperature, it gave a median of about 0.75 of the measured value, and 0.6 to 1.15 for eight in ten. Most bulk selenides read about 0.7, as did Ge₂Sb₂Te₅, the best-measured film, while one laboratory's films and two Te-rich glasses mostly read high. It followed the changes among bulk Ge–Ga–Se glasses, but among like tellurides it did worse than assuming none. Other temperatures are unchecked, and many such glasses soften or crystallise below 600 K.", "at_300_k_w_per_m_k": 0.167, "along_x_y_and_z_at_300_k_w_per_m_k": [0.16, 0.199, 0.142], "by_temperature_w_per_m_k": {"100 K": 0.136, "150 K": 0.151, "200 K": 0.159, "250 K": 0.164, "300 K": 0.167, "400 K": 0.171, "500 K": 0.173, "600 K": 0.174}}, "run_times": ["r²SCAN+rVV10 relaxation, perturbation theory and Allen–Feldman sums in our DFT code (100 atoms): 778 s on 16 vCPUs (AMD EPYC)."]}